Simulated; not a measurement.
{"subject": "Diffusion of Sb along the coincidence interface of Cu(111) with Si-terminated 3C-SiC(111)", "series": ["Solutes and the host's own atoms diffusing along the coincidence interface of Cu(111) with Si-terminated 3C-SiC(111), in which the moving element changes", "Diffusion of Sb along interfaces of Cu (fcc), in which the liner or cap changes"], "method": "Plane-wave PAW r²SCAN, at a cutoff of 450 eV, with no spin–orbit coupling, zero-point energy, tunnelling or entropy. The periodic cell has 163 sites and one defect, 9.1 Å from its images. Its size is fixed, as are the atoms at its second interface, 14.4 Å away through the Cu and 10.3 Å on the other side. The perfect crystal's cell has 108 sites, and meshes that are about as dense. A learned potential proposed the defect's forms and the hops between them, some of several atoms at once, from 4.5 Å into the Cu, where heights are negative, to 1.0 Å beyond the interface. The guest wasn't tried on the sites of the SiC or inside that, where it may lie lower. An optimiser of ours then relaxed on r²SCAN's forces the forms that might be lowest, and the forms and saddles of the lowest routes, aiming at 0.03 eV/Å, on 6 k-points and with a Gaussian smearing of 0.25 eV. Those runs had no spin. It passed by those of the host's hops that the potential, corrected by the case's DFT results, put about 0.3 eV or more under their route's top. Hops in which atoms pass from site to site in a ring round the cell were left out. Each relaxed hop was traced from end to end, in steps that move no atom by more than about 1 Å, so a short one may have no points but its ends and its top. No frequencies were calculated. Each energy is a single point on 34 k-points, with a search for lower electronic states, extrapolated from a smearing of 0.15 eV. There the program solves a few k-points and interpolates to the rest, and the search's trials take a coarser mesh. The other methods are such single points on r²SCAN's deciding structures, on 34 k-points, scaled to their own volume of Cu: PBEsol (390 eV, lengths × 0.9964) and RPBE (390 eV, lengths × 1.0269). Lengths, charges and moments are r²SCAN's. A route is a chain of hops that carries Sb on without end, at least partly along the named direction, and its migration barrier is its highest point over that defect's lowest form. A guest and its vacancy or extra atom travel together, within about half the cell's width, so routes on which they part are left out. Each activation energy counts from the lowest state in its own cell, so where the interface binds the mover it can have a higher one than the crystal and still carry more. An activation energy adds the cost of forming that defect from the lowest state of Sb in the same cell, with the host's atoms taken from or given to the perfect crystal.", "known_errors": "In random cases without a gap, a second search, twice as hard and on another potential, changed the easiest direction's value by 0.03 eV on average (2% of the mean value), and by over 0.1 eV in 4 of 32, and the other direction's by 0.02 eV on average (1% of the mean value), and by over 0.1 eV in 3 of 32. In tests, mostly of metals' grain boundaries, a new search in a cell of about twice the area changed the easiest direction's value by 0.15 eV on average (8% of the mean value), and by over 0.1 eV in 7 of 12, and the other direction's by 0.13 eV on average (6% of the mean value), and by over 0.1 eV in 3 of 11. One ordered boundary or interface at 0 K isn't a real one, which is more disordered and has many routes.", "lab_check": "This sort missed its lab check, of activation energies along wires' interfaces. Differences between liners or caps were off by 0.39 eV, or 128% of their measured size. Real liners and caps are often amorphous, and ours are crystals.", "clean_interface": {"method": "r²SCAN", "surface_cells_of_wire_and_partner": [13, 9], "angle_between_their_shortest_lattice_vectors_deg": 13.9, "wire_strain_percent": 0, "partner_principal_strains_percent": [-1.4, -1.4], "wire_thickness_A": 14.4, "partner_thickness_A": 10.3, "wire_atoms_in_a_full_layer": 13, "wire_atoms_added_at_the_interface": 0, "wires_outer_layers": [{"atoms": 13, "spacing_from_the_partners_first_layer_A": 2.2}], "pairs_across_the_interface": {"Cu-C": {"shortest_A": 2.81}, "Cu-Si": {"shortest_A": 2.33, "within_2.92_A": {"pairs_per_nm2": 26.4, "mean_A": 2.55}}}, "work_of_separation_J_m2": 3.3, "work_of_parting_one_layer_within_the_wire_J_m2": 2.95, "found_by": "learned potentials' searches over translations and the number of the wire's atoms, with the lowest forms relaxed in r²SCAN. The orientation and termination were chosen, and the interface was kept sharp."}, "in_the_perfect_crystal": [{"defect": "Sb on a site", "searched": {"PET-MAD": {"starts": 5, "forms": 1}, "r²SCAN": {"forms": 1}}, "forms": [{"form": "A", "Sb": {"neighbours_A": {"Cu": [2.62, 2.62, 2.62, 2.62, 2.62, 2.62, 2.62, 2.62, 2.62, 2.62, 2.62, 2.62]}, "next_atom_beyond_those_A": 3.6, "Voronoi_volume_A3": 12.7, "from_the_nearest_Cu_site_A": 0.0, "Bader_charge_e": 0.09}, "over_the_lowest_form_eV": {"r²SCAN": 0.0}}], "lowest_form_over_the_lowest_state_of_Sb_here_eV": {"r²SCAN": 0.0, "PBEsol": 0.0, "RPBE": 0.0}}, {"defect": "Sb in place of Cu, with one Cu vacancy", "searched": {"PET-MAD": {"starts": 20, "forms": 5, "paths": 9}, "r²SCAN": {"forms": 2, "paths": 2, "further_tops_looked_at": 1}}, "forms": [{"form": "A", "Sb": {"neighbours_A": {"Cu": [2.56, 2.56, 2.56, 2.56, 2.61, 2.61, 2.68, 2.68, 2.69, 2.69, 2.72]}, "next_atom_beyond_those_A": 3.44, "Voronoi_volume_A3": 14.0, "from_the_nearest_Cu_site_A": 0.18, "Bader_charge_e": 0.09}, "emptiest_Cu_site_before_it_was_emptied": {"neighbours_A": {"Cu": [2.53, 2.53, 2.53, 2.53, 2.53, 2.53, 2.53, 2.53, 2.53, 2.53, 2.53, 2.53]}, "next_atom_beyond_those_A": 3.58, "Voronoi_volume_A3": 11.4}, "nearest_atom_to_that_site_now_A": 2.34, "Sb_to_that_A": 2.34, "over_the_lowest_form_eV": {"r²SCAN": 0.0}}, {"form": "B", "Sb": {"neighbours_A": {"Cu": [2.61, 2.62, 2.62, 2.62, 2.62, 2.62, 2.62, 2.63, 2.63, 2.63, 2.63, 2.63]}, "next_atom_beyond_those_A": 3.58, "Voronoi_volume_A3": 12.8, "from_the_nearest_Cu_site_A": 0.02, "Bader_charge_e": 0.09}, "emptiest_Cu_site_before_it_was_emptied": {"neighbours_A": {"Cu": [2.53, 2.53, 2.53, 2.53, 2.53, 2.53, 2.53, 2.53, 2.53, 2.53, 2.53, 2.53]}, "next_atom_beyond_those_A": 3.58, "Voronoi_volume_A3": 11.4}, "nearest_atom_to_that_site_now_A": 2.43, "Sb_to_that_A": 4.36, "over_the_lowest_form_eV": {"r²SCAN": 0.42}}], "lowest_form_over_the_lowest_state_of_Sb_here_eV": {"r²SCAN": 0.73, "PBEsol": 0.84, "RPBE": 0.65}, "main_hops": [{"hop": 1, "between_forms": ["A", "A"], "atoms_that_move_A": [["Sb", 2.16]], "Sb_at_the_top": {"neighbours_A": {"Cu": [2.45, 2.45, 2.45, 2.45, 2.8, 2.8, 2.8, 2.8]}, "next_atom_beyond_those_A": 3.33, "Voronoi_volume_A3": 15.6, "Bader_charge_e": 0.16}, "top_over_its_two_ends_eV": {"r²SCAN": [0.56, 0.56]}, "top_over_the_lowest_form_eV": {"r²SCAN": 0.56}}, {"hop": 2, "between_forms": ["A", "B"], "atoms_that_move_A": [["Cu", 2.42]], "Cu_at_the_top": {"neighbours_A": {"Cu": [2.33, 2.34, 2.35, 2.36]}, "next_atom_beyond_those_A": 2.7, "Voronoi_volume_A3": 14.5, "Bader_charge_e": 0.08}, "top_over_its_two_ends_eV": {"r²SCAN": [0.89, 0.48]}, "top_over_the_lowest_form_eV": {"r²SCAN": 0.89}}], "lowest_route_in_any_direction": {"hops_in_a_repeat": 7, "repeat_A": 2.53, "highest_hop": 2, "migration_barrier_eV": {"r²SCAN": 0.89, "PBEsol": 0.89, "RPBE": 0.76}}}, {"defect": "Sb as an interstitial, or on a site beside an interstitial Cu atom", "not_calculated": "The learned potential put this defect's forms, and any routes that it found, over 1 eV above another's."}], "at_the_interface": [{"defect": "Sb on a site", "searched": {"PET-MAD": {"starts": 26, "forms": 10}, "r²SCAN": {"forms": 2}}, "forms": [{"form": "A", "Sb": {"height_A": -1.18, "neighbours_A": {"Si": [2.53], "Cu": [2.61, 2.61, 2.61, 2.61, 2.61, 2.62, 2.64, 2.64, 2.64]}, "next_atom_beyond_those_A": 3.46, "Voronoi_volume_A3": 13.9, "from_the_nearest_Cu_site_A": 0.05, "Bader_charge_e": -0.17}, "over_the_lowest_form_eV": {"r²SCAN": 0.0}}], "lowest_form_over_the_lowest_state_of_Sb_here_eV": {"r²SCAN": 0.0, "PBEsol": 0.0, "RPBE": 0.0}}, {"defect": "Sb in place of Cu, with one Cu vacancy", "searched": {"PET-MAD": {"starts": 240, "forms": 209, "paths": 562}, "r²SCAN": {"forms": 32, "paths": 23, "further_tops_looked_at": 34}}, "forms": [{"form": "A", "Sb": {"height_A": -1.21, "neighbours_A": {"Cu": [2.51, 2.57, 2.59, 2.6, 2.66, 2.7, 2.74, 2.74], "Si": [2.56]}, "next_atom_beyond_those_A": 3.28, "Voronoi_volume_A3": 15.7, "from_the_nearest_Cu_site_A": 0.3, "Bader_charge_e": -0.11}, "emptiest_Cu_site_before_it_was_emptied": {"height_A": -1.0, "neighbours_A": {"Cu": [2.47, 2.52, 2.52, 2.54, 2.56, 2.58, 2.6, 2.62, 2.62], "Si": [2.57, 2.69, 3.07], "C": [2.81]}, "next_atom_beyond_those_A": 3.63, "Voronoi_volume_A3": 12.4}, "nearest_atom_to_that_site_now_A": 2.18, "Sb_to_that_A": 2.18, "over_the_lowest_form_eV": {"r²SCAN": 0.0}}, {"form": "B", "Sb": {"height_A": -1.29, "neighbours_A": {"Cu": [2.55, 2.57, 2.57, 2.58, 2.61, 2.64, 2.68, 2.7], "Si": [2.57]}, "next_atom_beyond_those_A": 3.44, "Voronoi_volume_A3": 14.9, "from_the_nearest_Cu_site_A": 0.13, "Bader_charge_e": -0.16}, "emptiest_Cu_site_before_it_was_emptied": {"height_A": -3.24, "neighbours_A": {"Cu": [2.49, 2.49, 2.51, 2.51, 2.52, 2.52, 2.52, 2.52, 2.54, 2.54, 2.55, 2.57]}, "next_atom_beyond_those_A": 3.52, "Voronoi_volume_A3": 11.4}, "nearest_atom_to_that_site_now_A": 2.38, "Sb_to_that_A": 2.38, "over_the_lowest_form_eV": {"r²SCAN": 0.02}}, {"form": "C", "Sb": {"height_A": -1.22, "neighbours_A": {"Cu": [2.49, 2.58, 2.58, 2.61, 2.7, 2.71, 2.72, 2.74], "Si": [2.56]}, "next_atom_beyond_those_A": 3.25, "Voronoi_volume_A3": 15.8, "from_the_nearest_Cu_site_A": 0.38, "Bader_charge_e": -0.12}, "emptiest_Cu_site_before_it_was_emptied": {"height_A": -1.07, "neighbours_A": {"Cu": [2.47, 2.51, 2.51, 2.54, 2.55, 2.56, 2.57, 2.57, 2.58], "Si": [2.6, 2.74]}, "next_atom_beyond_those_A": 3.11, "Voronoi_volume_A3": 12.4}, "nearest_atom_to_that_site_now_A": 2.12, "Sb_to_that_A": 2.12, "over_the_lowest_form_eV": {"r²SCAN": 0.04}}, {"form": "D", "Sb": {"height_A": -3.14, "neighbours_A": {"Cu": [2.54, 2.56, 2.59, 2.65, 2.65, 2.66, 2.67, 2.69, 2.71, 2.74, 2.77]}, "next_atom_beyond_those_A": 3.45, "Voronoi_volume_A3": 14.5, "from_the_nearest_Cu_site_A": 0.26, "Bader_charge_e": 0.08}, "emptiest_Cu_site_before_it_was_emptied": {"height_A": -3.16, "neighbours_A": {"Cu": [2.51, 2.52, 2.52, 2.52, 2.52, 2.52, 2.53, 2.55, 2.55, 2.56, 2.6, 2.62]}, "next_atom_beyond_those_A": 3.48, "Voronoi_volume_A3": 11.6}, "nearest_atom_to_that_site_now_A": 2.26, "Sb_to_that_A": 2.26, "over_the_lowest_form_eV": {"r²SCAN": 0.48}}, {"form": "E", "Sb": {"height_A": -3.17, "neighbours_A": {"Cu": [2.55, 2.55, 2.56, 2.66, 2.66, 2.67, 2.67, 2.69, 2.71, 2.72, 2.73]}, "next_atom_beyond_those_A": 3.36, "Voronoi_volume_A3": 14.4, "from_the_nearest_Cu_site_A": 0.22, "Bader_charge_e": 0.08}, "emptiest_Cu_site_before_it_was_emptied": {"height_A": -3.16, "neighbours_A": {"Cu": [2.51, 2.52, 2.52, 2.52, 2.52, 2.52, 2.53, 2.55, 2.55, 2.56, 2.6, 2.62]}, "next_atom_beyond_those_A": 3.48, "Voronoi_volume_A3": 11.6}, "nearest_atom_to_that_site_now_A": 2.3, "Sb_to_that_A": 2.3, "over_the_lowest_form_eV": {"r²SCAN": 0.49}}, {"form": "F", "Sb": {"height_A": -3.15, "neighbours_A": {"Cu": [2.54, 2.58, 2.59, 2.63, 2.63, 2.65, 2.66, 2.67, 2.71, 2.72, 2.8]}, "next_atom_beyond_those_A": 3.47, "Voronoi_volume_A3": 14.4, "from_the_nearest_Cu_site_A": 0.17, "Bader_charge_e": 0.08}, "emptiest_Cu_site_before_it_was_emptied": {"height_A": -3.18, "neighbours_A": {"Cu": [2.49, 2.51, 2.52, 2.52, 2.52, 2.53, 2.53, 2.54, 2.54, 2.55, 2.57, 2.62]}, "next_atom_beyond_those_A": 3.51, "Voronoi_volume_A3": 11.5}, "nearest_atom_to_that_site_now_A": 2.34, "Sb_to_that_A": 2.34, "over_the_lowest_form_eV": {"r²SCAN": 0.5}}, {"form": "G", "Sb": {"height_A": -3.12, "neighbours_A": {"Cu": [2.58, 2.58, 2.59, 2.59, 2.61, 2.64, 2.65, 2.66, 2.67, 2.68, 2.68, 2.71]}, "next_atom_beyond_those_A": 3.53, "Voronoi_volume_A3": 13.0, "from_the_nearest_Cu_site_A": 0.06, "Bader_charge_e": 0.06}, "emptiest_Cu_site_before_it_was_emptied": {"height_A": -1.0, "neighbours_A": {"Cu": [2.47, 2.52, 2.52, 2.54, 2.56, 2.58, 2.6, 2.62, 2.62], "Si": [2.57, 2.69, 3.07], "C": [2.81]}, "next_atom_beyond_those_A": 3.63, "Voronoi_volume_A3": 12.4}, "nearest_atom_to_that_site_now_A": 2.37, "Sb_to_that_A": 3.57, "over_the_lowest_form_eV": {"r²SCAN": 0.81}}], "lowest_form_over_the_lowest_state_of_Sb_here_eV": {"r²SCAN": 0.72, "PBEsol": 0.81, "RPBE": 0.67}, "main_hops": [{"hop": 1, "between_forms": ["F", "E"], "atoms_that_move_A": [["Sb", 2.13]], "Sb_at_the_top": {"height_A": -3.16, "neighbours_A": {"Cu": [2.42, 2.44, 2.47, 2.56, 2.78, 2.8, 2.83, 2.89]}, "next_atom_beyond_those_A": 3.21, "Voronoi_volume_A3": 15.9, "Bader_charge_e": 0.15}, "top_over_its_two_ends_eV": {"r²SCAN": [0.55, 0.56]}, "top_over_the_lowest_form_eV": {"r²SCAN": 1.05}}, {"hop": 2, "between_forms": ["one that isn't listed", "one that isn't listed"], "atoms_that_move_A": [["Cu", 2.5]], "Cu_at_the_top": {"height_A": -2.16, "neighbours_A": {"Cu": [2.35, 2.36, 2.36, 2.39, 2.63, 2.72, 2.75, 2.76]}, "next_atom_beyond_those_A": 3.07, "Voronoi_volume_A3": 14.8, "Bader_charge_e": 0.07}, "top_over_the_lowest_form_eV": {"r²SCAN": 1.18}}, {"hop": 3, "between_forms": ["one that isn't listed", "F"], "atoms_that_move_A": [["Cu", 2.62]], "Cu_at_the_top": {"height_A": -2.23, "neighbours_A": {"Cu": [2.34, 2.34, 2.42, 2.43, 2.62, 2.7, 2.76], "Sb": [2.7]}, "next_atom_beyond_those_A": 3.19, "Voronoi_volume_A3": 14.8, "Bader_charge_e": 0.07}, "top_over_the_lowest_form_eV": {"r²SCAN": 1.19}}, {"hop": 4, "between_forms": ["G", "D"], "atoms_that_move_A": [["Cu", 2.64]], "Cu_at_the_top": {"height_A": -2.22, "neighbours_A": {"Cu": [2.35, 2.36, 2.44, 2.44, 2.63, 2.64, 2.83], "Sb": [2.67]}, "next_atom_beyond_those_A": 3.16, "Voronoi_volume_A3": 14.9, "Bader_charge_e": 0.08}, "top_over_its_two_ends_eV": {"r²SCAN": [0.4, 0.74]}, "top_over_the_lowest_form_eV": {"r²SCAN": 1.21}}, {"hop": 5, "between_forms": ["one that isn't listed", "one that isn't listed"], "atoms_that_move_A": [["Cu", 2.54]], "Cu_at_the_top": {"height_A": -0.86, "neighbours_A": {"Cu": [2.33, 2.35, 2.53], "Si": [2.49, 2.51], "C": [2.71], "Sb": [2.78]}, "next_atom_beyond_those_A": 3.03, "Voronoi_volume_A3": 15.8, "Bader_charge_e": 0.08}, "top_over_the_lowest_form_eV": {"r²SCAN": 1.21}}], "lowest_route_along_[-101]": {"hops_in_a_repeat": 32, "repeat_A": {"[-101]": 6.32, "[1-21]": 6.57}, "highest_hop": 5, "migration_barrier_eV": {"r²SCAN": 1.21, "PBEsol": 1.14, "RPBE": 1.01}}, "lowest_route_along_[1-21]": {"hops_in_a_repeat": 32, "repeat_A": {"[-101]": 6.32, "[1-21]": 6.57}, "highest_hop": 5, "migration_barrier_eV": {"r²SCAN": 1.21, "PBEsol": 1.14, "RPBE": 1.01}}}, {"defect": "Sb as an interstitial, or on a site beside an interstitial Cu atom", "not_calculated": "The learned potential put this defect's forms, and any routes that it found, over 1 eV above another's."}], "result": {"in the perfect crystal": {"carried_in_r²SCAN_by": "Sb in place of Cu, with one Cu vacancy", "activation_energy_eV": {"r²SCAN": 1.63, "PBEsol": 1.73, "RPBE": 1.41}}, "along [-101]": {"carried_in_r²SCAN_by": "Sb in place of Cu, with one Cu vacancy", "activation_energy_eV": {"r²SCAN": 1.94, "PBEsol": 1.95, "RPBE": 1.68}}, "along [1-21]": {"carried_in_r²SCAN_by": "Sb in place of Cu, with one Cu vacancy", "activation_energy_eV": {"r²SCAN": 1.94, "PBEsol": 1.95, "RPBE": 1.68}}, "segregation_energy_eV_negative_if_bound": {"r²SCAN": -0.65, "PBEsol": -0.51, "RPBE": -0.63}, "easiest_top_over_the_lowest_state_in_the_perfect_crystal_eV": {"r²SCAN": 1.29, "PBEsol": 1.44, "RPBE": 1.05}, "easiest_direction_less_the_perfect_crystal_eV": {"r²SCAN": 0.31, "PBEsol": 0.22, "RPBE": 0.27}, "agreement": "The methods agree on the sign. In r²SCAN, PBEsol and RPBE the activation energy is higher along the interface. They span 0.09 eV, or 29% of the largest.", "with_the_segregation_energy_counted": {"about": "That difference plus the segregation energy is the change in the activation energy of the flux of Sb, while it's dilute and in equilibrium with the perfect crystal. A strongly bound one soon fills its sites, and then gains less.", "easiest_direction_less_the_perfect_crystal_eV": {"r²SCAN": -0.34, "PBEsol": -0.29, "RPBE": -0.36}, "agreement": "The methods agree on the sign. In r²SCAN, PBEsol and RPBE that flux has a lower activation energy along the interface. They span 0.07 eV, or 19% of the largest."}, "log10_rates": {"about": "The common logarithm of (kT/h) exp(−E/kT), per second, with that activation energy as E. The prefactor is assumed, and entropies and correlation are left out, so it may be off by a few powers of ten.", "at_100_C": {"easiest direction": {"r²SCAN": -13.3, "PBEsol": -13.4, "RPBE": -9.8, "spread": 3.6}, "perfect crystal": {"r²SCAN": -9.1, "PBEsol": -10.5, "RPBE": -6.2, "spread": 4.3}}, "at_400_C": {"easiest direction": {"r²SCAN": -1.4, "PBEsol": -1.5, "RPBE": 0.6, "spread": 2.1}, "perfect crystal": {"r²SCAN": 0.9, "PBEsol": 0.2, "RPBE": 2.6, "spread": 2.4}}}}, "structures": {"of": "Sb in place of Cu, with one Cu vacancy, at the interface, relaxed in r²SCAN", "cell_A": [[8.8487, 2.1895, 0.0], [-6.3205, 6.5684, 0.0], [0.0, 0.0, 24.6907]], "interface_at_z_A": 12.35, "symbols": "Si Si Si Si Si Si Si Si Si C C C C C C C C C Cu Cu Cu Cu Cu Cu Cu Cu Cu Cu Cu Cu Cu Si Si Si Si Si Si Si Si Si C C C C C C C C C Si Si Si Si Si Si Si Si Si C C C C C C C C C Si Si Si Si Si Si Si Si Si C C C C C C C C C Cu Cu Cu Cu Cu Cu Cu Cu Cu Cu Cu Cu Cu Cu Cu Cu Cu Cu Cu Cu Cu Cu Cu Cu Cu Cu Cu Cu Cu Cu Cu Cu Cu Cu Cu Cu Cu Cu Cu Cu Cu Cu Cu Cu Cu Cu Cu Cu Cu Cu Cu Cu Cu Cu Cu Cu Cu Cu Cu Cu Cu Cu Cu Cu Cu Cu Cu Cu Cu Cu Cu Cu Cu Cu Cu Cu Sb", "lowest_form_A": [[-2.1, 2.19, 21.06], [-6.31, 6.56, 21.04], [0.85, 2.91, 21.06], [-4.21, 4.38, 21.06], [-3.35, 7.3, 21.06], [3.8, 3.65, 21.06], [-1.25, 5.11, 21.08], [5.92, 1.46, 21.06], [1.69, 5.83, 21.06], [-0.83, 3.4, 21.69], [1.28, 1.2, 21.67], [2.11, 4.13, 21.62], [-2.94, 5.59, 21.69], [4.23, 1.94, 21.62], [5.06, 4.87, 21.62], [0.01, 6.33, 21.69], [7.19, 2.69, 21.67], [2.94, 7.06, 21.67], [5.03, 4.46, 23.58], [3.69, 6.58, 23.55], [-6.31, 6.56, 23.5], [-1.25, 2.24, 23.5], [-2.57, 4.43, 23.49], [-3.74, 6.54, 23.5], [1.32, 2.08, 23.55], [-0.01, 4.31, 23.49], [-1.18, 6.58, 23.49], [3.9, 2.17, 23.58], [2.48, 4.3, 23.58], [1.23, 6.54, 23.5], [6.4, 2.28, 23.55], [2.94, 0.76, 13.45], [-1.27, 5.11, 13.44], [-0.44, 8.02, 13.48], [0.83, 2.95, 13.42], [1.7, 5.86, 13.65], [-6.31, 6.6, 13.46], [3.82, 3.63, 13.43], [-4.2, 4.38, 13.44], [6.75, 4.38, 13.45], [4.21, 1.94, 14.14], [-0.01, 6.33, 14.15], [7.16, 2.67, 14.11], [2.13, 4.14, 14.08], [2.97, 7.08, 14.14], [1.26, 1.25, 14.12], [5.07, 4.87, 14.11], [-2.95, 5.61, 14.11], [-0.85, 3.42, 14.12], [-2.95, 5.6, 16.01], [-0.84, 3.41, 16.01], [-0.01, 6.33, 16.04], [1.26, 1.23, 16.0], [2.12, 4.13, 16.01], [2.96, 7.07, 16.02], [4.21, 1.95, 16.03], [5.06, 4.87, 16.01], [7.16, 2.68, 16.01], [-1.69, 6.81, 16.65], [0.43, 4.62, 16.64], [1.27, 7.54, 16.64], [2.53, 2.44, 16.64], [3.38, 5.36, 16.63], [-4.63, 6.1, 16.64], [5.48, 3.17, 16.64], [-2.53, 3.9, 16.64], [-0.42, 1.71, 16.63], [-2.52, 3.9, 18.54], [-0.42, 1.7, 18.52], [0.43, 4.62, 18.54], [-4.63, 6.09, 18.53], [2.53, 2.43, 18.54], [3.38, 5.35, 18.53], [-1.68, 6.81, 18.55], [5.48, 3.17, 18.53], [1.27, 7.54, 18.53], [-1.26, 5.11, 19.17], [0.85, 2.91, 19.16], [1.69, 5.84, 19.15], [-3.37, 7.3, 19.16], [3.8, 3.65, 19.15], [-4.21, 4.39, 19.16], [-0.41, 8.03, 19.16], [-2.1, 2.19, 19.15], [-6.31, 6.57, 19.15], [6.33, 3.65, 0.91], [5.06, 5.85, 0.9], [-5.04, 5.84, 0.89], [-0.0, 1.44, 0.89], [-1.27, 3.64, 0.87], [-2.5, 5.85, 0.87], [2.56, 1.45, 0.9], [1.26, 3.6, 0.9], [0.02, 5.8, 0.87], [5.11, 1.45, 0.9], [3.81, 3.64, 0.91], [2.54, 5.81, 0.9], [1.3, 8.0, 0.89], [7.61, 2.9, 2.95], [-2.51, 2.9, 2.96], [-3.76, 5.1, 2.95], [1.29, 0.71, 2.95], [0.01, 2.89, 2.94], [-1.24, 5.09, 2.94], [-2.49, 7.28, 2.94], [2.55, 2.89, 2.96], [1.29, 5.07, 2.94], [0.04, 7.27, 2.94], [5.09, 2.9, 2.97], [3.82, 5.09, 2.96], [2.56, 7.27, 2.94], [-2.49, 4.35, 5.02], [-3.75, 6.54, 5.0], [1.29, 2.15, 5.0], [0.03, 4.34, 5.0], [-1.22, 6.54, 4.99], [3.83, 2.16, 5.02], [2.56, 4.33, 5.0], [1.3, 6.52, 4.98], [6.36, 2.16, 5.01], [5.08, 4.35, 5.03], [3.83, 6.54, 5.0], [-6.28, 6.53, 4.99], [-1.24, 2.16, 5.01], [-1.23, 3.6, 7.09], [-2.46, 5.82, 7.06], [2.59, 1.42, 7.06], [1.3, 3.57, 7.05], [0.04, 5.79, 7.03], [5.11, 1.44, 7.07], [3.83, 3.61, 7.1], [2.58, 5.78, 7.03], [1.32, 7.97, 7.03], [6.35, 3.62, 7.08], [5.09, 5.81, 7.09], [-4.99, 5.81, 7.03], [0.03, 1.4, 7.05], [0.02, 2.82, 9.12], [-1.22, 5.04, 9.13], [-2.44, 7.28, 9.15], [2.59, 2.86, 9.17], [1.3, 4.96, 9.02], [0.05, 7.24, 9.07], [5.1, 2.89, 9.19], [3.84, 5.05, 9.18], [2.65, 7.26, 9.02], [7.61, 2.85, 9.09], [-2.52, 2.88, 9.18], [-3.69, 5.12, 9.09], [1.33, 0.7, 9.09], [1.29, 2.18, 11.22], [-0.02, 4.2, 11.23], [-1.22, 6.47, 11.27], [3.83, 2.2, 11.37], [6.34, 2.03, 11.21], [5.1, 4.3, 11.35], [4.07, 6.59, 11.14], [-6.24, 6.53, 11.12], [-1.27, 2.06, 11.2], [-2.44, 4.33, 11.27], [-3.71, 6.64, 11.18], [1.51, 6.29, 11.14]], "top_of_the_easiest_route_A": [[-2.1, 2.19, 21.06], [-6.31, 6.56, 21.04], [0.85, 2.91, 21.06], [-4.21, 4.38, 21.06], [-3.35, 7.3, 21.06], [3.8, 3.65, 21.06], [-1.25, 5.11, 21.08], [5.92, 1.46, 21.06], [1.69, 5.83, 21.06], [-0.83, 3.4, 21.69], [1.28, 1.2, 21.67], [2.11, 4.13, 21.62], [-2.94, 5.59, 21.69], [4.23, 1.94, 21.62], [5.06, 4.87, 21.62], [0.01, 6.33, 21.69], [7.19, 2.69, 21.67], [2.94, 7.06, 21.67], [5.03, 4.46, 23.58], [3.69, 6.58, 23.55], [-6.31, 6.56, 23.5], [-1.25, 2.24, 23.5], [-2.57, 4.43, 23.49], [-3.74, 6.54, 23.5], [1.32, 2.08, 23.55], [-0.01, 4.31, 23.49], [-1.18, 6.58, 23.49], [3.9, 2.17, 23.58], [2.48, 4.3, 23.58], [1.23, 6.54, 23.5], [6.4, 2.28, 23.55], [2.92, 0.74, 13.49], [-1.31, 5.12, 13.42], [-0.43, 8.0, 13.47], [0.84, 2.93, 13.48], [1.67, 5.83, 13.44], [-6.33, 6.57, 13.46], [3.82, 3.63, 13.47], [-4.21, 4.37, 13.45], [6.75, 4.38, 13.45], [4.21, 1.93, 14.15], [-0.01, 6.3, 14.11], [7.15, 2.67, 14.11], [2.14, 4.14, 14.11], [2.94, 7.05, 14.1], [1.25, 1.22, 14.14], [5.07, 4.86, 14.12], [-2.97, 5.6, 14.13], [-0.84, 3.42, 14.09], [-2.96, 5.59, 16.02], [-0.84, 3.41, 16.0], [-0.0, 6.32, 16.01], [1.26, 1.22, 16.02], [2.12, 4.13, 16.01], [2.95, 7.05, 16.0], [4.21, 1.94, 16.03], [5.06, 4.86, 16.02], [7.16, 2.67, 16.0], [-1.68, 6.8, 16.65], [0.43, 4.62, 16.63], [1.26, 7.54, 16.62], [2.53, 2.43, 16.64], [3.38, 5.35, 16.64], [-4.64, 6.08, 16.64], [5.48, 3.16, 16.64], [-2.52, 3.89, 16.64], [-0.43, 1.7, 16.63], [-2.52, 3.89, 18.54], [-0.42, 1.7, 18.52], [0.43, 4.62, 18.54], [-4.63, 6.08, 18.53], [2.53, 2.43, 18.54], [3.38, 5.35, 18.53], [-1.68, 6.81, 18.54], [5.48, 3.16, 18.54], [1.27, 7.54, 18.52], [-1.26, 5.1, 19.17], [0.84, 2.91, 19.16], [1.69, 5.84, 19.15], [-3.37, 7.29, 19.16], [3.8, 3.65, 19.15], [-4.21, 4.38, 19.16], [-0.41, 8.02, 19.16], [-2.1, 2.19, 19.16], [-6.32, 6.57, 19.14], [6.33, 3.66, 0.91], [5.06, 5.86, 0.9], [-5.03, 5.85, 0.9], [0.0, 1.45, 0.9], [-1.27, 3.65, 0.87], [-2.49, 5.85, 0.87], [2.57, 1.46, 0.9], [1.27, 3.62, 0.9], [0.03, 5.81, 0.87], [5.11, 1.46, 0.9], [3.81, 3.65, 0.91], [2.54, 5.82, 0.9], [1.3, 8.02, 0.9], [7.62, 2.92, 2.96], [-2.5, 2.93, 2.96], [-3.75, 5.12, 2.95], [1.3, 0.73, 2.96], [0.02, 2.92, 2.95], [-1.23, 5.11, 2.94], [-2.48, 7.3, 2.95], [2.56, 2.91, 2.96], [1.3, 5.1, 2.95], [0.04, 7.29, 2.95], [5.1, 2.92, 2.96], [3.83, 5.11, 2.96], [2.56, 7.3, 2.96], [-2.47, 4.38, 5.02], [-3.74, 6.57, 5.0], [1.31, 2.19, 5.01], [0.04, 4.38, 5.01], [-1.21, 6.57, 5.01], [3.85, 2.19, 5.0], [2.57, 4.37, 5.0], [1.31, 6.56, 5.01], [6.38, 2.19, 5.01], [5.11, 4.38, 5.0], [3.85, 6.57, 5.0], [-6.27, 6.57, 5.02], [-1.22, 2.19, 5.03], [-1.2, 3.65, 7.11], [-2.46, 5.84, 7.09], [2.6, 1.44, 7.04], [1.3, 3.65, 7.05], [0.05, 5.84, 7.08], [5.13, 1.46, 7.07], [3.88, 3.66, 7.03], [2.59, 5.84, 7.04], [1.33, 8.02, 7.06], [6.38, 3.65, 7.08], [5.13, 5.84, 7.07], [-4.98, 5.83, 7.05], [0.06, 1.45, 7.07], [0.0, 2.91, 9.23], [-1.18, 5.08, 9.19], [-2.38, 7.24, 9.18], [1.3, 5.17, 9.12], [0.09, 7.3, 9.14], [5.19, 2.93, 9.18], [3.91, 5.16, 9.14], [2.62, 7.28, 9.09], [7.65, 2.9, 9.11], [-2.47, 2.92, 9.18], [-3.69, 5.1, 9.14], [1.32, 0.66, 9.12], [1.24, 1.94, 11.37], [-1.11, 6.41, 11.29], [3.9, 2.12, 11.52], [1.5, 4.28, 11.48], [1.39, 6.58, 11.17], [6.35, 2.09, 11.23], [5.1, 4.34, 11.38], [3.92, 6.54, 11.19], [-6.28, 6.49, 11.12], [-1.26, 2.1, 11.22], [-2.41, 4.33, 11.28], [-3.65, 6.52, 11.23], [2.61, 2.94, 9.31]]}, "run_times": ["search for forms and paths on the learned potential PET-MAD, 17 runs (107 to 163 atoms): 2 to 4,158 s each on 8 vCPUs (AMD EPYC, Intel Xeon).", "search for forms and paths on the learned potential PET-MAD, 2 runs (162 to 164 atoms): 2,647 to 9,761 s each on 16 vCPUs (AMD EPYC).", "force constants on the learned potential PET-MAD, from which DFT's optimiser starts, 18 runs (162 to 163 atoms): 47 to 308 s each on 8 vCPUs (AMD EPYC, Intel Xeon).", "r²SCAN relaxations of forms, paths and saddles in the DFT code, 22 runs (162 to 163 atoms): 15 to 139 s each on one H100.", "r²SCAN single point, with a search for lower electronic states, in the DFT code, 13 runs (162 to 163 atoms): 41 to 60 s each on one H100.", "PBEsol stresses of the perfect crystal, for its lattice, in the DFT code (1 atoms): 4 s on 16 vCPUs (AMD EPYC).", "PBEsol single point, with a search for lower electronic states, in the DFT code, 5 runs (162 to 163 atoms): 25 to 27 s each on one H100.", "RPBE stresses of the perfect crystal, for its lattice, in the DFT code (1 atoms): 5 s on 16 vCPUs (AMD EPYC).", "RPBE single point, with a search for lower electronic states, in the DFT code, 5 runs (162 to 163 atoms): 26 to 39 s each on one H100.", "r²SCAN single point, with a search for lower electronic states, in the DFT code, 2 runs (108 to 163 atoms): 29 to 45 s each on one H200.", "PBEsol single point, with a search for lower electronic states, in the DFT code (163 atoms): 28 s on one H200.", "RPBE single point, with a search for lower electronic states, in the DFT code (163 atoms): 33 s on one H200.", "r²SCAN relaxations of forms, paths and saddles in the DFT code, 5 runs (107 to 108 atoms): 113 to 264 s each on 8 vCPUs (AMD EPYC, Intel Xeon).", "PBEsol single point, with a search for lower electronic states, in the DFT code, 4 runs (107 to 108 atoms): 364 to 661 s each on 8 vCPUs (AMD EPYC, AMD EPYC 9755).", "RPBE single point, with a search for lower electronic states, in the DFT code, 4 runs (107 to 108 atoms): 389 to 757 s each on 8 vCPUs (AMD EPYC, AMD EPYC 9755).", "r²SCAN single point, with a search for lower electronic states, in the DFT code, 5 runs (107 to 108 atoms): 357 to 512 s each on 16 vCPUs (AMD EPYC, Intel Xeon)."]}